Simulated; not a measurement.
{"material": "amorphous Si₈₁B₁₉ oxynitride with 50% N", "family": "silicate glasses and oxynitrides", "design": {"base": "Si", "second": "B", "second_percent": 19, "third": null, "third_percent": 0, "fourth": null, "fourth_percent": 0, "nitrogen": 50}, "nominal_atomic_percent": {"B": 7.53, "N": 30.19, "O": 30.19, "Si": 32.09}, "method": "One cell of this glass, which learned potentials quenched from the melt and DFT then relaxed. One cell's values scatter about the glass's. Springs kept the hot anions from pairing. So fast a quench leaves more disorder than a real glass has, and the composition may really crystallise or unmix. VASP then calculated the cells in r²SCAN+rVV10 at one k-point, without spin. A learned potential proposes how the ions follow a strain or a field, and directions in which it slides are pinned. That can leave one cell's modulus a fifth too high. The moduli are Voigt's averages, an upper bound. Neighbours are counted within 1.32 times the cation's usual distance to its three nearest anions, and their means are over the cations. The mean bond length averages each kind of bond's median. The formation energy is from the elements' crystals and molecules, with no correction. The electrons' responses are plain r²SCAN's. The spectrum is of independent electrons on a finer mesh, with the empty bands raised by HSE06's shift. Tauc's line is fitted where α is 30,000 to 200,000 per cm, and no gap is given where it ends well below the cells' lowest transitions. The index is at 633 nm, from ε∞ in a finite field, with that spectrum's dispersion.", "check_against_measurements": {"summary": "Against measurements on dense films and bulk glasses of oxides and oxynitrides, this method's mean error, and its root-mean-square error in a change, were: density 1% low and 5% (45 cases); Young's modulus 18% low and 21% (29 cases); index 1% high and 3% (34 cases); dielectric constant κ 3% low and 37% (76 cases); Tauc gap 13% low and 23% (31 cases, and 1 with no value). Over amorphous materials of all sorts, they were 1% high and 2% for 50 bond lengths, and 1% high and 13% for 53 coordination numbers. No formation energy or thermal conductivity was compared.", "properties": {"density": {"bar": "met", "least_change_taken_as_resolved": "12%"}, "Young's modulus": {"bar": "missed, with an error in a change of 21% (23% among films), against a bar of 11% and 64% for predicting no change", "least_change_taken_as_resolved": "26%"}, "refractive index": {"bar": "missed, with an error in a change of 4.1% among films, against a bar of 3.5% and 19% for predicting no change", "least_change_taken_as_resolved": "7%"}, "dielectric constant κ": {"bar": "missed, with an error in a change of 37% (45% among films), against a bar of 15% and 90% for predicting no change", "least_change_taken_as_resolved": "57%"}, "Tauc gap": {"bar": "missed, with an error in a change of 23%, against a bar of 9% and 39% for predicting no change", "least_change_taken_as_resolved": "26%"}, "mean bond length": {"bar": "missed, with an error in a change of 2.7% among films, against a bar of 2% and 22% for predicting no change", "least_change_taken_as_resolved": "4%"}, "mean coordination number": {"bar": "missed, with an error in a change of 13% (15% among films), against a bar of 10% and 69% for predicting no change", "least_change_taken_as_resolved": "17%"}}}, "caution": "Some of these results are doubtful; see the notes after them.", "atoms_in_the_cell": {"B": 8, "N": 30, "O": 31, "Si": 32}, "density_g_per_cm3": 2.661, "youngs_modulus_gpa": 154.742, "mean_coordination": 3.775, "mean_bond_length_angstrom": 1.649, "formation_energy_ev_per_atom": -1.888, "static_dielectric_constant": 5.81, "refractive_index": 1.752, "tauc_gap_ev": 5.001, "bulk_modulus_gpa": 95.047, "shear_modulus_gpa": 62.972, "electronic_dielectric_constant": 3.008, "hse06_gap_between_levels_at_gamma_ev": 4.71, "failures": [], "structure_from_the_learned_potential": {"cubic_cell_side_angstrom": 10.605, "positions_angstrom": {"B": [[3.398, 6.906, 2.358], [9.912, 7.619, 0.587], [7.908, 9.021, 7.232], [0.548, 10.452, 4.927], [2.089, 5.263, 0.726], [8.363, 7.556, 9.249], [5.408, 6.798, 6.991], [3.266, 2.969, 0.505]], "N": [[4.027, 5.877, 3.194], [6.137, 4.617, 4.914], [9.155, 6.499, 0.96], [3.005, 4.205, 1.156], [3.479, 1.222, 6.417], [9.145, 3.61, 1.509], [1.845, 9.747, 0.189], [6.223, 5.716, 7.418], [5.282, 7.086, 5.585], [6.183, 2.398, 2.709], [8.414, 10.085, 8.027], [3.817, 0.465, 3.487], [5.647, 0.733, 7.766], [8.592, 5.744, 5.976], [1.911, 4.652, 7.96], [4.359, 9.561, 5.903], [10.126, 7.677, 5.648], [7.577, 7.227, 3.89], [9.771, 3.624, 9.245], [0.874, 4.821, 10.592], [6.839, 8.159, 1.337], [1.697, 9.717, 5.19], [3.271, 8.388, 2.453], [9.756, 5.623, 3.5], [4.264, 5.378, 9.354], [2.497, 6.586, 1.21], [4.708, 3.435, 7.814], [5.832, 9.183, 3.67], [9.408, 8.24, 9.934], [10.078, 0.466, 4.578]], "O": [[2.05, 7.165, 6.53], [3.834, 3.121, 3.536], [6.924, 4.146, 9.509], [7.229, 5.376, 1.776], [10.33, 6.116, 8.184], [1.424, 7.051, 4.019], [1.605, 4.483, 3.225], [3.888, 1.937, 1.152], [5.037, 10.135, 1.324], [3.285, 9.991, 8.516], [7.755, 3.574, 7.163], [5.894, 2.109, 5.474], [8.104, 3.103, 3.991], [10.007, 0.244, 10.159], [2.482, 7.633, 9.239], [8.632, 1.141, 2.183], [4.746, 7.582, 7.895], [6.572, 10.002, 9.865], [3.523, 5.115, 5.715], [0.838, 5.053, 5.594], [7.764, 1.776, 9.171], [0.635, 9.438, 8.332], [8.643, 9.402, 2.917], [7.347, 6.83, 9.744], [4.765, 8.01, 10.386], [2.978, 2.853, 9.769], [7.008, 9.036, 6.26], [8.384, 7.712, 7.783], [0.313, 10.58, 2.124], [0.34, 8.022, 1.365], [0.735, 2.051, 0.582]], "Si": [[5.679, 8.694, 5.287], [4.445, 9.626, 2.756], [10.406, 3.394, 0.3], [3.305, 0.072, 5.107], [0.643, 0.393, 0.611], [8.92, 6.692, 4.573], [7.277, 8.52, 2.973], [4.04, 7.088, 9.279], [7.048, 0.418, 8.685], [9.784, 9.698, 9.068], [8.915, 5.238, 2.064], [2.135, 5.506, 6.465], [4.789, 5.706, 4.766], [4.226, 10.482, 7.327], [7.998, 2.57, 2.43], [5.666, 4.67, 8.613], [4.507, 1.885, 2.664], [6.474, 3.068, 4.294], [1.948, 8.293, 1.257], [2.043, 9.22, 9.167], [7.468, 6.688, 0.814], [0.731, 5.539, 4.034], [9.554, 0.106, 3.023], [3.326, 4.015, 8.695], [4.963, 2.069, 6.812], [3.177, 4.409, 2.82], [9.533, 6.719, 6.927], [7.195, 4.891, 6.283], [5.818, 9.102, 0.36], [0.432, 4.823, 8.913], [1.219, 7.986, 5.366], [8.135, 3.299, 8.75]]}}, "structure_relaxed_by_dft": {"cubic_cell_side_angstrom": 10.587, "positions_angstrom": {"B": [[3.393, 6.908, 2.366], [9.871, 7.611, 0.578], [7.896, 9.027, 7.198], [0.507, 10.428, 4.907], [2.101, 5.253, 0.726], [8.315, 7.553, 9.231], [5.424, 6.8, 6.987], [3.276, 2.961, 0.499]], "N": [[4.032, 5.879, 3.198], [6.135, 4.599, 4.916], [9.123, 6.476, 0.938], [3.024, 4.199, 1.148], [3.48, 1.234, 6.404], [9.143, 3.598, 1.513], [1.834, 9.727, 0.181], [6.229, 5.712, 7.407], [5.281, 7.078, 5.584], [6.2, 2.382, 2.713], [8.402, 10.087, 7.996], [3.813, 0.477, 3.482], [5.63, 0.726, 7.761], [8.589, 5.728, 5.968], [1.91, 4.651, 7.949], [4.329, 9.544, 5.877], [10.098, 7.681, 5.642], [7.553, 7.203, 3.894], [9.764, 3.606, 9.238], [0.883, 4.811, 10.58], [6.79, 8.111, 1.332], [1.674, 9.716, 5.16], [3.252, 8.39, 2.456], [9.748, 5.615, 3.487], [4.262, 5.385, 9.326], [2.489, 6.58, 1.218], [4.723, 3.436, 7.803], [5.813, 9.168, 3.656], [9.35, 8.243, 9.92], [9.983, 0.412, 4.584]], "O": [[2.046, 7.167, 6.511], [3.87, 3.127, 3.534], [6.932, 4.147, 9.514], [7.205, 5.345, 1.776], [10.297, 6.106, 8.186], [1.416, 7.039, 4.008], [1.625, 4.465, 3.225], [3.894, 1.928, 1.152], [5.044, 10.133, 1.326], [3.267, 9.964, 8.489], [7.745, 3.555, 7.165], [5.923, 2.087, 5.475], [8.116, 3.098, 3.995], [9.996, 0.255, 10.141], [2.459, 7.602, 9.211], [8.623, 1.129, 2.163], [4.784, 7.602, 7.899], [6.57, 9.953, 9.835], [3.524, 5.109, 5.718], [0.833, 5.044, 5.588], [7.738, 1.767, 9.182], [0.623, 9.414, 8.308], [8.613, 9.357, 2.857], [7.296, 6.816, 9.717], [4.709, 8.028, 10.377], [2.991, 2.845, 9.742], [6.988, 9.049, 6.235], [8.349, 7.708, 7.761], [0.317, 10.552, 2.129], [0.323, 8.015, 1.355], [0.751, 2.048, 0.6]], "Si": [[5.662, 8.689, 5.274], [4.428, 9.618, 2.75], [10.406, 3.386, 0.308], [3.283, 0.089, 5.095], [0.65, 0.393, 0.615], [8.907, 6.681, 4.561], [7.244, 8.484, 2.96], [4.031, 7.092, 9.255], [7.031, 0.412, 8.67], [9.756, 9.689, 9.052], [8.901, 5.226, 2.056], [2.131, 5.504, 6.455], [4.792, 5.697, 4.767], [4.216, 10.457, 7.309], [8.004, 2.561, 2.431], [5.677, 4.672, 8.609], [4.524, 1.88, 2.658], [6.481, 3.056, 4.296], [1.932, 8.278, 1.261], [2.03, 9.192, 9.146], [7.434, 6.652, 0.8], [0.736, 5.515, 4.024], [9.521, 0.075, 3.007], [3.334, 4.013, 8.671], [4.966, 2.07, 6.802], [3.196, 4.406, 2.811], [9.512, 6.717, 6.923], [7.197, 4.873, 6.28], [5.799, 9.081, 0.358], [0.436, 4.814, 8.907], [1.207, 7.984, 5.349], [8.13, 3.283, 8.752]]}}, "notes_on_the_results": {"known_limit": "Over the 6 cells of amorphous Si₈₁B₁₉ oxynitride with 50% N, 8 of the 45 B atoms have only two neighbours. The learned potential's fast quench often leaves such atoms, so boron's coordination here, and the properties that depend on it, needn't be a real glass's."}, "run_times": ["melt and quench on the learned potential PET-MAD-S 1.6 (with VASP's single points, to correct its pressure), 6 runs (96 to 101 atoms): 6,659 to 8,350 s each on 4 vCPUs (AMD EPYC).", "r²SCAN+rVV10 relaxation in VASP, 6 runs (96 to 101 atoms): 214 to 578 s each on 16 vCPUs (AMD EPYC, Intel Xeon).", "r²SCAN response to a field in VASP, 4 runs (96 to 101 atoms): 630 to 1,357 s each on 16 vCPUs (AMD EPYC, Intel Xeon).", "r²SCAN+rVV10 force constants in VASP, 4 runs (96 to 101 atoms): 270 to 618 s each on 16 vCPUs (AMD EPYC, Intel Xeon).", "r²SCAN+rVV10 elastic constants in VASP, 6 runs (96 to 101 atoms): 465 to 1,030 s each on 16 vCPUs (AMD EPYC).", "HSE06 levels in VASP, 4 runs (96 to 101 atoms): 73 to 120 s each on 16 vCPUs (AMD EPYC).", "r²SCAN optical spectrum in VASP, 4 runs (96 to 101 atoms): 293 to 480 s each on 16 vCPUs (AMD EPYC, Intel Xeon).", "r²SCAN response to a field in VASP (again, by damped steps, as the Born charges had missed their sum rule) (101 atoms): 1,759 s on 16 vCPUs (AMD EPYC)."]}